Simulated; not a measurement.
{"formula": "CrOCl", "space_group": "Pmmn", "property": "orbital make-up of the electronic states", "method": {"name": "r²SCAN+U+rVV10 (U = 1 eV on Cr), with Löwdin's projections of the states", "program": "our DFT code", "known_error": "In our tests on eleven compounds of Cr to Ni, VASP's U, which acts on other orbitals than our DFT code's, gave the d states 1 to 9 points more of the valence edge, in one made the lowest empty state another band's, and moved the d states' centre up by up to 0.4 eV and the anion's p down by up to 0.6 in the five where those were compared, while another choice of orbitals often changes a share by 10 to 60% of itself."}, "notes": ["Our DFT code projects the states on free atoms' orbitals, made orthogonal by Löwdin's method, and our own script averages over energy, so counts and shares are approximate.", "A shell's centre is the mean energy of the middle 80% of its filled states, over all its element's atoms, and its marks are the means around their 10% and 90% points. Its count includes its share of the bonds, so a formally empty shell has one too.", "What a shell has below the lowest energy that is counted, as in the 2s bands of N, O and F, is left out, so its count can be short.", "Energies are from the valence-band top, and states are counted down to −12 eV. A shell may have gaps between its marks, so its centre is a mean and needn't be a level. Weight in a distant band can pull a mark far out, and the centre too.", "The U lowers the filled states of the shell that it acts on and raises the empty ones, so these figures depend on its size.", "The shares of the highest filled and the lowest empty state are means over any states that are degenerate with them. Those within 0.3 eV can differ, since a flatter band nearby can outweigh that state.", "The rest of the states lies in shells that aren't named, such as most elements' outer s, or in no orbital, as between the atoms. Most metals' empty p shells aren't projected on, so their neighbours' counts and shares take in part of that weight.", "The remaining notes are on the crystal's structure and ground state.", "In our tests on oxides, the gap in r²SCAN with a U missed measured ones by 0.5 eV on average, and was about as often too wide as too narrow.", "r²SCAN+U+rVV10 can choose the wrong magnetic order, or give one to a crystal that really has none."], "caution": "The crystal's structure or ground state is in some doubt; see the notes after the results.", "values": {"filled_shells": {"Cr 3d": {"electrons_per_atom": 4.1, "centre_eV": -2.81, "lower_mark_eV": -5.7, "upper_mark_eV": -0.9}, "O 2p": {"electrons_per_atom": 5.0, "centre_eV": -4.37, "lower_mark_eV": -6.3, "upper_mark_eV": -1.8}, "Cl 3p": {"electrons_per_atom": 5.4, "centre_eV": -3.1, "lower_mark_eV": -4.9, "upper_mark_eV": -1.5}}, "shares_within_0.3_eV_of_the_valence_band_top_percent": {"Cr 3d": 48, "Cl 3p": 30, "O 2p": 19, "the rest": 3}, "shares_within_0.3_eV_of_the_conduction_band_bottom_percent": {"Cr 3d": 74, "Cl 3p": 8, "O 2p": 3, "the rest": 14}, "shares_of_the_highest_filled_state_percent": {"Cr 3d": 45, "Cl 3p": 32, "O 2p": 21, "the rest": 2}, "shares_of_the_lowest_empty_state_percent": {"Cr 3d": 77, "Cl 3p": 8, "the rest": 15}, "other_spins_edge_below_the_valence_band_top_eV": 1.61, "other_spins_edge_above_the_conduction_band_bottom_eV": 0.96, "top_and_bottom_have_opposite_spins": false}, "structure": {"origin_choice": 2, "cell": {"a": 3.19, "b": 3.858, "c": 7.706}, "sites": [["Cr", "2a", 0.25, 0.25, 0.1091], ["O", "2b", 0.25, 0.75, 0.0538], ["Cl", "2b", 0.25, 0.75, 0.6713]], "relaxed_in": "r²SCAN+U+rVV10 (U = 1 eV on Cr)", "starting_structure": "a calculated one from the Materials Project"}, "ground_state": {"method": "r²SCAN+U+rVV10", "program": "our DFT code", "energy_above_hull_meV_per_atom": 24, "magnetic_order": "ferromagnetic", "kind_of_order_is_decided_in_this_method": false}, "notes_on_the_results": {"notes": ["The remaining notes are on the crystal's structure and ground state.", "The magnetic order is undecided, since the lowest states are too close to rank with confidence.", "The gap depends on the order: in r²SCAN+U+rVV10 and on the same k-points, another state, with opposed spins and no net moment, has a gap that is 0.10 eV wider."]}, "run_times": {"this_property": ["Our DFT code, r²SCAN+U+rVV10 single point with density of states (6 atoms, 224 k-points, 1,904-point k-mesh for the density of states, spin-polarised): 18 s on 16 vCPUs (AMD EPYC)."]}}